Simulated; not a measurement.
{"formula": "C10H9N3", "space_group": "P-1", "property": "band gap", "method": {"name": "HSE06, without phonons or spin–orbit coupling, but for the values that name the coupling", "program": "dft", "known_error": ""}, "notes": ["Coordinates of k are in the reciprocal axes of the conventional cell."], "values": {"band_gap_eV": 3.45, "gap_type": "indirect", "valence_top_at": "zone-boundary point k = (0.5, 0.5, 0)", "conduction_bottom_at": "Γ", "least_direct_gap_eV": 3.52, "least_direct_gap_at": "Γ", "band_gap_with_spin_orbit_eV": 3.45}, "structure": {"cell": {"a": 7.888, "b": 7.828, "c": 8.062, "alpha": 82.54, "beta": 62.74, "gamma": 73.92}, "sites": [["C", "2i", 0.063, 0.1936, 0.3406], ["C", "2i", 0.0649, 0.9294, 0.2079], ["C", "2i", 0.0846, 0.637, 0.106], ["C", "2i", 0.1422, 0.7425, 0.5974], ["C", "2i", 0.1437, 1.0045, 0.7271], ["C", "2i", 0.1617, 0.036, 0.2467], ["C", "2i", 0.2423, 0.5803, 0.4992], ["C", "2i", 0.243, 0.8428, 0.6318], ["C", "2i", 0.2638, 0.0879, 0.7597], ["C", "2i", 0.3853, 0.735, 0.0208], ["H", "2i", 0.0441, 0.3711, 0.7631], ["H", "2i", 0.0427, 0.6586, -0.0085], ["H", "2i", 0.143, 0.2684, 0.3702], ["H", "2i", 0.1937, 0.5104, 0.0843], ["H", "2i", 0.3172, 0.9873, 0.2083], ["H", "2i", 0.4002, 0.7953, 0.586], ["H", "2i", 0.4355, 0.8549, 0.9611], ["H", "2i", 0.4485, 0.6754, 0.1167], ["H", "2i", 0.4375, 0.6436, 0.9071], ["N", "2i", 0.171, 0.7755, 0.1141], ["N", "2i", 0.3181, 0.4461, 0.4198], ["N", "2i", 0.3725, 0.1445, 0.7829]], "relaxed_in": "r²SCAN+rVV10", "starting_structure": "a measured one from the Crystallography Open Database"}, "ground_state": {"method": "r²SCAN+rVV10", "program": "dft", "energy_above_hull_meV_per_atom": 256, "band_gap_eV": 2.7, "magnetic_order": "none"}, "notes_on_the_results": {"notes": ["Spin–orbit coupling doesn't change the gap in r²SCAN on this structure, and so is taken not to change HSE06's.", "The remaining notes are on the crystal's structure and ground state.", "Its volume ends 7% smaller than in the measured structure from which it began. The calculation leaves out thermal and zero-point expansion."]}, "run_times": {"this_property": ["HSE06 single point with band energies (44 atoms, 3×3×3 k-mesh, bands at 7 k-points): 21 s on 32 vCPUs (AMD EPYC).", "r²SCAN single point, 2 runs (44 atoms): 4 s (3×3×3 k-mesh) and 14 s (120 k-points) on 16 vCPUs (AMD EPYC).", "r²SCAN single point with band energies, 2 runs (44 atoms, 3×3×3 k-mesh): 8 s (bands at 14 k-points) and 12 s (bands at 125 k-points) on 16 vCPUs (AMD EPYC).", "r²SCAN+SOC single point with band energies (44 atoms, 3×3×3 k-mesh, with a search for the band edges over many further k-points): 22 s on 16 vCPUs (AMD EPYC).", "Together these used 27 vCPU-minutes.", "Of these, the runs added for a study of the band edges with spin–orbit coupling (methods run: r²SCAN, r²SCAN+SOC) used 16 vCPU-minutes.", "A calculation may also rest on runs that weren't added for it."]}}